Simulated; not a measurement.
{"formula": "CoFeV4O12", "space_group": "P1", "property": "magnetic ground state among collinear orders", "method": {"name": "r²SCAN+U (U = 2.3 eV on Co, 2.5 eV on Fe and 1 eV on V)", "program": "dft", "known_error": "On oxides and halides with a U in our tests, it told rightly whether a magnet has a net moment or is an antiferromagnet in 158 of 184, missed measured ordered moments by 0.3 μB on average, and gave an order to 10 of 11 that really have none. Its competing phases and elements may have used one too. Put on one zero, their energies agreed within 0.13 meV per atom in nine of ten, but about one magnetic run in fifty ended in another state."}, "notes": ["The moments are spins alone, and a site's is that within a sphere whose radius is about 0.4 of its atom's shortest bond.", "A label such as V1 counts that element's sites, in the structure's order.", "In our tests on oxides, the gap in r²SCAN with a U missed measured ones by 0.5 eV on average, and was about as often too wide as too narrow.", "With a U, an order of the d orbitals can distort a crystal far more than it really does."], "caution": "Some of these results are doubtful; see the notes after them.", "values": {"magnetic_order": "ferromagnetic", "kind_of_order_is_decided_in_this_method": false, "net_moment_μB_per_formula_unit": 7.0, "magnetisation_T": 0.34, "site_moments_μB": {"Co": 2.59, "Fe": 3.43, "V1": 0.05, "V4": 0.05, "V3": 0.05, "V2": 0.06}, "list_of_orders": [{"order": "spins opposed in none of the Co–Fe pairs at 3.28 Å, none at 5.63 Å and all at 5.65 Å", "energy_meV_per_magnetic_atom": 0.0}, {"order": "parallel spins", "energy_meV_per_magnetic_atom": 0}, {"order": "spins opposed in none of the Co–Fe pairs at 3.28 Å, all at 5.63 Å and none at 5.65 Å", "energy_meV_per_magnetic_atom": 0.1}, {"order": "spins opposed in none of the Co–Fe pairs at 3.28 Å, all at 5.63 Å and all at 5.65 Å", "energy_meV_per_magnetic_atom": 0.2}, {"order": "Co opposed to Fe (spins opposed in all of the Co–Fe pairs at 3.28 Å, all at 5.63 Å and all at 5.65 Å)", "energy_meV_per_magnetic_atom": 2.6}]}, "structure": {"cell": {"a": 5.796, "b": 6.7, "c": 6.727, "alpha": 84.06, "beta": 74.82, "gamma": 74.68}, "sites": [["Co", "1a", 0, 0, 0], ["Fe", "1a", 0.5003, 0.83, 0.1713], ["V", "1a", 0.0098, 0.5256, 0.8788], ["V", "1a", 0.4928, 0.3009, 0.2959], ["V", "1a", 0.5076, 0.708, 0.6994], ["V", "1a", 0.992, 0.1189, 0.4756], ["O", "1a", 0.0297, 0.2962, 0.9973], ["O", "1a", 0.1027, 0.951, 0.2836], ["O", "1a", 0.1973, 0.2813, 0.4395], ["O", "1a", 0.3052, 0.5446, 0.7326], ["O", "1a", 0.3907, 0.8798, 0.8894], ["O", "1a", 0.4723, 0.5317, 0.1805], ["O", "1a", 0.5294, 0.8239, 0.4699], ["O", "1a", 0.6106, 0.1106, 0.1239], ["O", "1a", 0.6951, 0.266, 0.459], ["O", "1a", 0.8032, 0.5608, 0.7187], ["O", "1a", 0.8967, 0.7175, 0.0474], ["O", "1a", 0.9759, 0.9993, 0.7034]], "relaxed_in": "r²SCAN+U (U = 2.3 eV on Co, 2.5 eV on Fe and 1 eV on V)", "starting_structure": "a calculated one from the Materials Project"}, "ground_state": {"method": "r²SCAN+U", "program": "dft", "energy_above_hull_meV_per_atom": 11}, "notes_on_the_results": {"notes": ["By their coarse meshes of k-points, the list's energies can be several meV off.", "The crystal's structure is within 0.1 Å of space group C2.", "The crystal's relaxation began in space group C2 with 18 atoms in the primitive cell, and didn't keep that symmetry.", "The magnetic order is undecided, since the lowest states are too close to rank with confidence. One of them has opposed spins and no net moment, and the values are for another.", "This is the lowest state found from 17 collinear starts. The list's distances and energies, per Co or Fe atom, are from rougher runs with fewer k-points, on the structure relaxed from parallel spins. With the full k-points, and relaxed only where that promised a gain, the best other state lies within 0.1 meV per Co or Fe atom of it. The gap depends on the order: in r²SCAN+U and on the same k-points, another state, with opposed spins and no net moment, has a gap that is 0.05 eV wider. The list leaves out further states, from +0.8 up.", "The electrons with a U may settle in several states, and this is the lowest that a search found in this cell. The orbitals with a U have less symmetry than the starting structure, and the atoms were free to follow."]}}